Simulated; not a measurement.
{"formula": "AgHfF5", "space_group": "Immm", "property": "Seebeck coefficient against doping and temperature", "of": {"carriers": "holes"}, "method": {"name": "Boltzmann equation at a constant relaxation time, on HSE06's bands with spin–orbit coupling, as our own script fitted them to its levels and r²SCAN's", "program": "The DFT code and BoltzTraP2 26.3.1", "known_error": "In our only tests with gaps over 1 eV in r²SCAN, on three oxides and TiCoSb, whose gaps reach 2.2 eV, it fell short of all 14 measured coefficients, typically by a third."}, "notes": ["BoltzTraP2 interpolated the bands from 191 k-points that symmetry leaves distinct, and misses further points near the edges by about 1 meV.", "Each mass is that of one parabolic band with as many holes and the same conductivity or Seebeck coefficient.", "While one sign of carrier conducts, the coefficient depends on how the relaxation time changes with energy, and not on its length. The second set of values has scattering in proportion to the density of states, which in doped crystals missed measurements by more, nearly always falling short, and sometimes had the wrong sign.", "Doping only moves the Fermi level in the static crystal's bands, which is crude at 10²¹ per cm³. Phonon drag and polarons are left out, and whether the crystal can be so doped or so heated isn't calculated.", "The remaining notes are on the crystal's structure and ground state.", "r²SCAN puts Cu's and Ag's filled d levels too high, so such a compound's gap is typically 1 to 2 eV too narrow, and can close."], "caution": "Some of these results are doubtful; see the notes after them.", "structure": {"cell": {"a": 4.124, "b": 6.981, "c": 8.601}, "sites": [["Ag", "2a", 0, 0, 0], ["Hf", "2c", 0.5, 0.5, 0], ["F", "2d", 0.5, 0, 0.5], ["F", "4h", 0, 0.284, 0.5], ["F", "4i", 0, 0, 0.2711]], "relaxed_in": "r²SCAN", "starting_structure": "a calculated one from the Alexandria database"}, "values": {"net_doping_per_cm3": [1e+18, 1e+19, 1e+20, 1e+21], "seebeck_coefficient_microvolt_per_K": {"300 K": [753, 555, 358, 168], "600 K": [807, 608, 410, 210], "900 K": [824, 626, 427, 226]}, "seebeck_coefficient_with_scattering_by_density_of_states_microvolt_per_K": {"300 K": [702, 504, 309, 132], "600 K": [781, 583, 385, 190], "900 K": [810, 612, 413, 214]}, "seebeck_coefficient_by_axis_microvolt_per_K": {"a": {"300 K": [725, 526, 329, 135], "600 K": [781, 582, 384, 186], "900 K": [825, 627, 428, 232]}, "b": {"300 K": [738, 540, 347, 198], "600 K": [835, 637, 439, 243], "900 K": [858, 659, 461, 261]}, "c": {"300 K": [757, 559, 361, 170], "600 K": [809, 610, 412, 212], "900 K": [823, 624, 426, 224]}}, "conductivity_over_relaxation_time_1e18_per_ohm_m_s": {"300 K": [0.0093, 0.093, 0.93, 8.8], "600 K": [0.0073, 0.073, 0.72, 6.9], "900 K": [0.0056, 0.056, 0.56, 5.3]}, "conductivity_over_relaxation_time_by_axis_1e18_per_ohm_m_s": {"a": {"300 K": [0.003, 0.03, 0.29, 2.5], "600 K": [0.0018, 0.018, 0.18, 1.6], "900 K": [0.0013, 0.013, 0.13, 1.2]}, "b": {"300 K": [0.00061, 0.0061, 0.059, 0.5], "600 K": [0.00053, 0.0053, 0.053, 0.52], "900 K": [0.00047, 0.0047, 0.047, 0.46]}, "c": {"300 K": [0.024, 0.24, 2.4, 23], "600 K": [0.019, 0.19, 1.9, 18], "900 K": [0.015, 0.15, 1.5, 14]}}, "fermi_level_below_the_valence_band_top_eV": {"300 K": [-0.16, -0.1, -0.04, 0.03], "600 K": [-0.38, -0.26, -0.14, -0.02], "900 K": [-0.62, -0.44, -0.26, -0.07]}, "conductivity_mass_in_electron_masses": {"300 K": [3.0, 3.0, 3.0, 3.2], "600 K": [3.9, 3.9, 3.9, 4.1], "900 K": [5.0, 5.0, 5.0, 5.3]}, "seebeck_mass_in_electron_masses": {"300 K": [7.5, 7.5, 7.5, 7.2], "600 K": [5.7, 5.7, 5.6, 5.3], "900 K": [4.3, 4.3, 4.3, 4.0]}, "highest_power_factor_over_relaxation_time_1e10_W_per_m_K2_s": {"300 K": 25, "600 K": 30, "900 K": 27}, "doping_at_that_power_factor_per_cm3": {"300 K": 1e+21, "600 K": 1e+21, "900 K": 1e+21}, "seebeck_coefficient_at_that_power_factor_microvolt_per_K": {"300 K": 168, "600 K": 210, "900 K": 226}, "gap_of_these_bands_eV": 4.77}, "ground_state": {"method": "r²SCAN", "program": "dft", "energy_above_hull_meV_per_atom": 86, "magnetic_order": "none"}, "notes_on_the_results": {"notes": ["The bands are r²SCAN's, corrected by a fit to HSE06's own levels at 48 k-points. Near the edges the fit misses a point that is left out of it by about 1 meV, on average.", "The bands have a gap of 4.77 eV, against a gap of 3.25 eV in r²SCAN with spin–orbit coupling.", "Within 0.3 eV of their top, the valence bands have maxima at the zone-boundary point k = (0.5, 0, 0.5) (2 valleys). Here k is in the reciprocal axes of the conventional cell. Valleys with a barrier of under 15 meV between them count as one.", "The values without an axis are for grains of all orientations side by side. It can conduct under 5% as well along b as it does at best, so the coefficient there is of little use.", "The highest power factor is sought among the dopings of 10¹⁷ to 10²¹ per cm³ that give the coefficient the carriers' own sign, and leave the Fermi level within 0.5 eV of the gap. At 300, 600 and 900 K it is still rising at one of those limits."]}, "run_times": {"this_property": ["r²SCAN+SOC single point with band energies, 2 runs (7 atoms, 80 k-points): 10 s (bands at 71 k-points) and 17 s (bands at 156 k-points) on 16 vCPUs (AMD EPYC).", "r²SCAN+SOC single point with band energies, 2 runs (7 atoms, 80 k-points): 12 s (bands at 4 k-points) and 14 s (bands at 12 k-points) on 4 vCPUs (AMD EPYC).", "Gaussian-process model of a hybrid's correction to the bands, 3 runs: 1 s each on 4 vCPUs (Intel Xeon), summing to 3 s.", "HSE06+SOC single point with band energies, 2 runs (7 atoms, 45 k-points, light settings): 40 s (bands at 16 k-points) and 41 s (bands at 20 k-points) on 16 vCPUs (AMD EPYC).", "BoltzTraP2, band interpolation and Boltzmann transport (7 atoms, 6 bands, 191 irreducible k-points): 6 s on 4 vCPUs (Intel Xeon).", "BoltzTraP2, band interpolation and search for valleys (7 atoms, 6 bands, 191 irreducible k-points): 3 s on 4 vCPUs (Intel Xeon).", "Together these used 31 vCPU-minutes."]}}